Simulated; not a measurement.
{"formula": "Ca2SnO4", "space_group": "Pbam", "property": "point defect", "of": {"defect": "Al on Sn's site"}, "method": {"name": "HSE06 supercell at one k-point, with the atoms relaxed from where r²SCAN left them after a search in PBEsol, and corrected for its size, with r²SCAN's changes of energy in a larger supercell of 224 atoms", "program": "VASP 6.6.1, with our DFT code for the band gap and the permittivities, and pydefect 0.10.1 for the correction", "known_error": "Only two deep acceptors' levels were checked, which were 0.06 and 0.13 eV deeper than measured; those tests had no larger supercell and no relaxation in the hybrid."}, "notes": ["Charges from +3 to −1 were calculated, in a supercell of 84 atoms whose images lie 11.3 Å apart. There, at one mean-value k-point, away from Γ, VASP relaxed 27 defect structures with PBEsol, and then, with r²SCAN, the best at each charge that the defect held. A relaxation stops, often at its first step in the second functional, once it is predicted to gain under 4 meV more in the first or 8 meV in the second, and that gain is counted. One that runs out of steps may have up to 50 meV left. The size correction (after Kumagai and Oba) uses a static permittivity of 10.6 to 12.8 by axis.", "This Al has no valence electron left to give once the defect's charge is −1, so at +1 the further holes are on the host's atoms, some of which may have formed a new bond. Only the nearest neighbours are listed, so longer bonds may be left out.", "The remaining notes are on the crystal's structure and ground state.", "The gap in r²SCAN is typically 20 to 30% too narrow, by our tests."], "caution": "Some of these results are doubtful; see the notes after them.", "structure": {"cell": {"a": 5.743, "b": 9.717, "c": 3.266}, "sites": [["Ca", "4g", 0.0702, 0.3184, 0], ["Sn", "2b", 0, 0, 0.5], ["O", "4g", 0.2274, 0.0483, 0], ["O", "4h", 0.1357, 0.8073, 0.5]], "relaxed_in": "r²SCAN", "starting_structure": "a measured one from the Crystallography Open Database"}, "values": {"host_band_gap_eV": 4.54, "stable_charges": [2, 1, -1], "further_charges_may_be_stable": true, "transition_levels": [{"charges": "+2/+1", "above_valence_band_eV": 0.73, "below_conduction_band_eV": 3.8}, {"charges": "+1/-1", "above_valence_band_eV": 1.22, "below_conduction_band_eV": 3.32}]}, "ground_state": {"method": "r²SCAN", "program": "our DFT code", "energy_above_hull_meV_per_atom": 0, "magnetic_order": "none"}, "notes_on_the_results": {"notes": ["VASP then relaxed the perfect cell and five of the defect's structures in HSE06, on the same lattice. The perfect cell's atoms moved by up to 0.01 Å, which gained 0.03 eV, and the defect's structures were given the same moves beforehand. The valence-band top is the perfect cell's highest level, moved by r²SCAN's step from its k-point to the true top. The gap of 4.54 eV is HSE06's by our DFT code on r²SCAN's structure, plus the 0.04 eV by which relaxing widened it at the cell's k-point. These values leave out spin–orbit coupling, which hardly changes the ground state's gap.", "With r²SCAN, VASP also relaxed the states that are stable or nearly so in a larger supercell, of 224 atoms whose images lie 15.0 Å apart, and corrected them likewise. That changed their energies by −0.21 eV at +3, −0.04 eV at +2, 0.00 eV at +1, −0.01 eV at 0 and −0.02 eV at −1. HSE06 wasn't run in that cell, and its energies at those charges are given the same changes.", "As the Fermi level rises through the gap, the defect's charge goes from +2 to +1, then −1. (+2/+1) lies 0.73 eV above the valence-band top and 3.80 eV below the conduction-band bottom. (+1/−1) lies 1.22 eV above the valence-band top and 3.32 eV below the conduction-band bottom. It takes more than one electron at once, but there the charge 0 lies 0.06 eV higher, so near that a negative U isn't shown.", "Counting from the valence-band top, the study from r²SCAN's energies, in HSE06's gap of 4.50 eV on r²SCAN's structure, has (+3/+2) at 0.04 eV; (+2/+1) at 0.61 eV; (+1/0) at 0.89 eV; (0/−1) at 1.22 eV.", "At a charge of −1, it has 6 O at 1.88 to 2.10 Å, where Sn had 6 O at 2.02 to 2.14 Å. At a charge of +1, it has 6 O at 1.78 to 2.17 Å, where Sn had 6 O at 2.02 to 2.14 Å, and lies 0.3 Å off the site, and 2 O atoms have moved 0.7 Å off their sites. At a charge of +2, with one unpaired electron and 93% of the atoms' spin on two O, it has 6 O at 1.84 to 2.24 Å, where Sn had 6 O at 2.02 to 2.14 Å, and lies 0.4 Å off the site, and 2 O atoms have moved 1.0 to 1.1 Å off their sites.", "The defect's own relaxation in HSE06 gained 0.51 eV at +3, 0.14 eV at +2, 0.02 eV at +1, 0.02 eV at 0 and 0.01 eV at −1.", "The following capture's numbers are only for information, and aren't settled, since one of its two states isn't counted as stable. At a charge of 0 the defect can capture an electron from the conduction-band bottom, which frees 3.38 eV. The atoms then move, by 2.4 amu^½ Å in mass-weighted distance, and give 1.64 eV to phonons, so the emission peaks at 1.74 eV. Of that relaxation, 0.37 eV is the correction for the cell's size, mostly for the ions' polarisation beyond it. The motion and its forces are only those within the cell. By the forces that set off that motion, the phonons' mean energy is 59 meV, and so the Huang–Rhys factor is 28. That makes the band 0.73 eV wide at half its height in the cold, and 0.81 eV at 300 K. The two states' parabolas cross 0.46 eV up, which is the classical barrier to capture without light. Any error in HSE06's gap passes into these energies. This capture is at the level (0/−1), 1.16 eV above the valence-band top and 3.38 eV below the conduction-band bottom. That isn't among the levels above, since the state at a charge of 0 misses being stable by 0.06 eV where it comes nearest. In that state, with one unpaired electron and 92% of the atoms' spin on two O, it has 6 O at 1.83 to 2.15 Å, where Sn had 6 O at 2.02 to 2.14 Å.", "In the study in r²SCAN, the last hole at a charge of +2 is bound hardly more deeply, if at all, than one that traps itself in the perfect crystal, which gains 0.57 eV with its self-interaction avoided. So it may belong or pass to the host, and that charge may not be stable. HSE06 often makes so wide a gap too narrow, by a few tenths of an eV or, in the widest, by over 2 eV, so levels may lie further from one edge or both than is given, and one just inside the true gap may be missed."]}, "run_times": {"this_property": ["Our DFT code, r²SCAN single point (14 atoms, 60 k-points): 6 s on 4 vCPUs (Intel Xeon 6975P-C).", "Our DFT code, HSE06 single point with band energies (14 atoms, 30 k-points, bands at 7 k-points): 50 s on 16 vCPUs (AMD EPYC).", "Our DFT code, r²SCAN single point with band energies (14 atoms, 135 k-points, bands at 4 k-points): 12 s on 4 vCPUs (AMD EPYC).", "Our DFT code, r²SCAN DFPT Γ-point phonons, permittivity and Born charges with their ground state (14 atoms, 60 k-points, further k-points of its own for the field's response): 73 s on 4 vCPUs (Intel Xeon).", "pydefect, finite-size charge corrections, 38 runs: 2 to 3 s each on 4 vCPUs, summing to 81 s.", "Its runs, timed or not, include those on the perfect crystal, and the semilocal search for the defect's structures."]}}